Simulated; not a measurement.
{"formula": "V6Mn5Co", "space_group": "Immm", "property": "orbital make-up of the electronic states", "method": {"name": "r²SCAN, with Löwdin's projections of the states", "program": "our DFT code", "known_error": "In our tests on 61 crystals, our DFT code and VASP agreed within 0.05 eV on a centre and 1 point on a share nine times in ten, but another choice of orbitals often changes a share by 10 to 60% of itself, and typically moves a centre by 0.1 eV, or by 0.3 for an early metal's d and 0.7 for a metal's p."}, "notes": ["Our DFT code projects the states on free atoms' orbitals, made orthogonal by Löwdin's method, and our own script averages over energy, so counts and shares are approximate.", "A shell's centre is the mean energy of the middle 80% of its filled states, over all its element's atoms, and its marks are the means around their 10% and 90% points. Its count includes its share of the bonds, so a formally empty shell has one too.", "Energies are from the Fermi level, and states are counted down to −12 eV, or −17 for V 3d. A shell may have gaps between its marks, so its centre is a mean and needn't be a level. Weight in a distant band can pull a mark far out, and the centre too.", "Densities of states are of both spins, and are converged to about 5%, except beside narrow peaks and in dips. Those at the Fermi level are averaged over about 0.1 eV, so beside a steep edge they take in its tail.", "The rest of the states lies in shells that aren't named, such as most elements' outer s, or in no orbital, as between the atoms. Most metals' empty p shells aren't projected on, so their neighbours' counts and shares take in part of that weight.", "The remaining notes are on the crystal's structure and ground state.", "r²SCAN puts the magnetic metals Cr, Fe and Co too low in energy beside many of their compounds, so one that has been made can seem unstable, most of all where that element is among its competing phases.", "r²SCAN can give a metal moments that are too large, or that the real one lacks, and can choose the wrong order.", "r²SCAN's large moments on V made several metals' volumes over 5% too large in our tests."], "caution": "The crystal's structure or ground state is in some doubt; see the notes after the results.", "values": {"filled_shells": {"V 3d": {"electrons_per_atom": 3.9, "centre_eV": -2.08, "lower_mark_eV": -3.9, "upper_mark_eV": -0.6}, "Mn 3d": {"electrons_per_atom": 5.8, "centre_eV": -2.52, "lower_mark_eV": -3.8, "upper_mark_eV": -1.1}, "Co 3d": {"electrons_per_atom": 7.8, "centre_eV": -2.36, "lower_mark_eV": -3.9, "upper_mark_eV": -1.1}}, "states_at_the_fermi_level_per_eV_per_atom": 0.51, "mean_states_per_eV_per_atom_in_ranges_from_the_fermi_level": {"−1.5 to 0 eV": 0.93, "−0.3 to 0 eV": 0.5, "0 to 0.3 eV": 0.51, "0 to 1.5 eV": 0.95}, "shares_at_the_fermi_level_percent": {"V 3d": 47, "Mn 3d": 29, "Co 3d": 6, "the rest": 17}, "states_at_the_fermi_level_per_eV_per_atom_of_its_element": {"V 3d": 0.48, "Mn 3d": 0.36, "Co 3d": 0.36}}, "structure": {"cell": {"a": 4.158, "b": 5.905, "c": 12.482}, "sites": [["V", "4g", 0, 0.2514, 0], ["V", "8l", 0, 0.2491, 0.3344], ["Mn", "2b", 0, 0.5, 0.5], ["Mn", "4i", 0, 0, 0.1673], ["Mn", "4j", 0.5, 0, 0.3355], ["Co", "2c", 0.5, 0.5, 0]], "relaxed_in": "r²SCAN", "starting_structure": "a calculated one from the Alexandria database"}, "ground_state": {"method": "r²SCAN", "program": "our DFT code", "energy_above_hull_meV_per_atom": 43, "magnetic_order": "ferrimagnetic", "kind_of_order_is_decided_in_this_method": false}, "notes_on_the_results": {"notes": ["Within 1.5 eV of the Fermi level the density of states, per eV and atom and averaged over about 0.1 eV, is highest (1.59) at the upper end of that range. Within 1.5 eV of the Fermi level it is lowest (0.50) at +0.10 eV.", "The remaining notes are on the crystal's structure and ground state.", "The magnetic order is undecided, since the lowest states are too close to rank with confidence."]}, "run_times": {"this_property": ["Our DFT code, r²SCAN single point with density of states (12 atoms, 9×9×9 k-mesh, 17×17×17 k-mesh for the density of states, spin-polarised): 2.5 min on 16 vCPUs (AMD EPYC)."]}}